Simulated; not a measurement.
{"formula": "K2SnSb2Se6", "space_group": "P-3", "property": "orbital make-up of the electronic states", "method": {"name": "r²SCAN+rVV10, with Löwdin's projections of the states", "program": "our DFT code", "known_error": "In our tests on 61 crystals, our DFT code and VASP agreed within 0.05 eV on a centre and 1 point on a share nine times in ten, but another choice of orbitals often changes a share by 10 to 60% of itself, and typically moves a centre by 0.1 eV, or by 0.3 for an early metal's d and 0.7 for a metal's p."}, "notes": ["Our DFT code projects the states on free atoms' orbitals, made orthogonal by Löwdin's method, and our own script averages over energy, so counts and shares are approximate.", "A shell's centre is the mean energy of the middle 80% of its filled states, over all its element's atoms, and its marks are the means around their 10% and 90% points. Its count includes its share of the bonds, so a formally empty shell has one too.", "Energies are from the valence-band top, and states are counted down to −17 eV. A shell may have gaps between its marks, so its centre is a mean and needn't be a level. Weight in a distant band can pull a mark far out, and the centre too.", "The shares of the highest filled and the lowest empty state are means over any states that are degenerate with them. Those within 0.3 eV can differ, since a flatter band nearby can outweigh that state.", "The rest of the states lies in shells that aren't named, such as most elements' outer s, or in no orbital, as between the atoms. Most metals' empty p shells aren't projected on, so their neighbours' counts and shares take in part of that weight.", "These states are calculated without spin–orbit coupling, which would split Sb 5p, Se 4p and Sn 5p.", "The remaining notes are on the crystal's structure and ground state.", "Without spin–orbit coupling, a narrow gap in r²SCAN+rVV10 of a compound of Sb, Te, Hg or Tl can be too wide as well as too narrow."], "values": {"filled_shells": {"K 3p": {"electrons_per_atom": 6.0, "centre_eV": -13.69, "lower_mark_eV": -13.8, "upper_mark_eV": -13.4}, "Sn 5s": {"electrons_per_atom": 1.3, "centre_eV": -7.73, "lower_mark_eV": -13.3, "upper_mark_eV": -5.9}, "Sn 5p": {"electrons_per_atom": 2.0, "centre_eV": null, "lower_mark_eV": null, "upper_mark_eV": -2.1}, "Sb 5s": {"electrons_per_atom": 1.8, "centre_eV": -8.39, "lower_mark_eV": -13.4, "upper_mark_eV": -2.0}, "Sb 5p": {"electrons_per_atom": 2.6, "centre_eV": null, "lower_mark_eV": null, "upper_mark_eV": -1.3}, "Se 4p": {"electrons_per_atom": 4.6, "centre_eV": -2.05, "lower_mark_eV": -4.9, "upper_mark_eV": -0.6}}, "shares_within_0.3_eV_of_the_valence_band_top_percent": {"Se 4p": 83, "Sb 5s": 7, "Sb 5p": 7, "the rest": 2}, "shares_within_0.3_eV_of_the_conduction_band_bottom_percent": {"Se 4p": 53, "Sn 5s": 29, "Sb 5p": 1, "the rest": 18}, "shares_of_the_highest_filled_state_percent": {"Se 4p": 85, "Sb 5s": 8, "Sb 5p": 5, "Sn 5s": 1, "the rest": 2}, "shares_of_the_lowest_empty_state_percent": {"Se 4p": 50, "Sn 5s": 28, "Sb 5p": 1, "the rest": 21}}, "structure": {"cell": {"a": 7.176, "c": 7.472}, "sites": [["K", "2d", "1/3", "2/3", 0.429], ["Sn", "1a", 0, 0, 0], ["Sb", "2d", "1/3", "2/3", 0.962], ["Se", "6g", 0.0807, 0.3283, 0.7748]], "relaxed_in": "r²SCAN+rVV10", "starting_structure": "a calculated one, made by putting other elements into a structure from the Materials Project or the Crystallography Open Database and relaxing it with the learned potential PET-OMat"}, "ground_state": {"method": "r²SCAN+rVV10", "program": "our DFT code", "energy_above_hull_meV_per_atom": 8, "magnetic_order": "none"}, "notes_on_the_results": {"notes": ["Part of Sn 5p lies far down, among the s bands, which pull its lower mark down to −12.8 eV, and can pull its centre too, which comes out at −5.46 eV, so neither is given as a value.", "Part of Sb 5p lies far down, among the s bands, which pull its lower mark down to −10.3 eV, and can pull its centre too, which comes out at −3.54 eV, so neither is given as a value.", "The highest energy at which K 3p holds most of the states is −13.44 eV, with no empty range between that and the next filled states."]}, "run_times": {"this_property": ["Our DFT code, r²SCAN+rVV10 single point with density of states (11 atoms, 100 k-points, 648-point k-mesh for the density of states): 14 s on 16 vCPUs (AMD EPYC)."]}}